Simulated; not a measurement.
{"formula": "C16H12F3NO3", "space_group": "P-1", "property": "effective masses", "method": {"name": "r²SCAN+rVV10 without spin–orbit coupling or phonons, as the bare bands' conductivity masses, averaged over each edge's carriers at 300 K", "program": "The DFT code and BoltzTraP2 26.3.1"}, "notes": ["A carrier's mass is the harmonic mean over directions.", "The distance to the next band is the least at one k-point, among the states within 0.1 eV of the edge.", "A density-of-states mass gives the effective density of states at 300 K, and can lie under the conductivity mass where a band isn't parabolic.", "Values are capped at 50 mₑ. A heavier mass is only rough, and the interpolation's noise can make it far too light.", "Coordinates of k are in the reciprocal axes of the conventional cell.", "The remaining notes are on the crystal's structure and ground state.", "In a crystal of molecules, the gap in r²SCAN+rVV10 was typically 35 to 45% narrower than by G₀W₀ in our tests."], "structure": {"cell": {"a": 6.795, "b": 9.66, "c": 11.001, "alpha": 97.33, "beta": 106.62, "gamma": 99.61}, "sites": [["C", "2i", 0.0304, 0.042, 0.2776], ["C", "2i", 0.0418, 0.2102, 0.7214], ["C", "2i", 0.0404, 0.929, 0.3451], ["C", "2i", 0.0706, 0.986, 0.856], ["C", "2i", 0.1326, 0.1889, 0.3443], ["C", "2i", 0.1316, 0.2395, 0.8562], ["C", "2i", 0.1506, 0.1243, 0.9224], ["C", "2i", 0.1966, 0.3874, 0.922], ["C", "2i", 0.2588, 0.4324, 0.0509], ["C", "2i", 0.2836, 0.6434, 0.6136], ["C", "2i", 0.3174, 0.5808, 0.1144], ["C", "2i", 0.3333, 0.6965, 0.0493], ["C", "2i", 0.3625, 0.6117, 0.2492], ["C", "2i", 0.3941, 0.8336, 0.1187], ["C", "2i", 0.4015, 0.796, 0.6888], ["C", "2i", 0.4214, 0.7513, 0.3132], ["H", "2i", 0.0304, 0.2986, 0.6701], ["H", "2i", 0.082, 0.896, 0.9052], ["H", "2i", 0.1208, 0.9496, 0.4484], ["H", "2i", 0.1997, 0.2033, 0.4508], ["H", "2i", 0.1858, 0.4656, 0.8591], ["H", "2i", 0.2307, 0.1445, 0.0255], ["H", "2i", 0.2637, 0.3556, 0.115], ["H", "2i", 0.3053, 0.6823, 0.9461], ["H", "2i", 0.3472, 0.526, 0.3026], ["H", "2i", 0.414, 0.928, 0.0763], ["H", "2i", 0.4521, 0.7827, 0.4162], ["H", "2i", 0.4836, 0.9657, 0.2999], ["O", "2i", 0.1473, 0.2901, 0.2896], ["O", "2i", 0.4355, 0.88, 0.6145], ["O", "2i", 0.4464, 0.8192, 0.8074], ["N", "2i", 0.4373, 0.8584, 0.2476], ["F", "2i", 0.0967, 0.6472, 0.5299], ["F", "2i", 0.2461, 0.5523, 0.6908], ["F", "2i", 0.3931, 0.5859, 0.5437]], "relaxed_in": "r²SCAN+rVV10", "starting_structure": "a measured one from the Crystallography Open Database"}, "values": {"electron_mass_mₑ": 19, "electron_masses_by_direction_mₑ": {"at 4° from a": 9.3, "at 8° from the normal to the ac plane": 29, "at 18° from the normal to the ab plane": "over 50"}, "electron_density_of_states_mass_mₑ": 11, "effective_density_of_conduction_states_at_300_K_per_cm3": 9.8e+20, "conduction_bottom_at": "near k = (0.06, 0.33, −0.11)", "distance_to_the_next_conduction_band_eV": 0.01, "hole_mass_mₑ": 16, "hole_masses_by_direction_mₑ": {"at 4° from a": 6.7, "at 6° from b": 31, "at 2° from the normal to the ab plane": "over 50"}, "hole_density_of_states_mass_mₑ": 10, "effective_density_of_valence_states_at_300_K_per_cm3": 8e+20, "valence_top_at": "zone-boundary point k = (0, 0.5, −0.5)", "distance_to_the_next_valence_band_eV": 0.05}, "ground_state": {"method": "r²SCAN+rVV10", "program": "dft", "energy_above_hull_meV_per_atom": 278, "magnetic_order": "none"}, "notes_on_the_results": {"notes": ["Electrons, whose edge lies at a point near k = (0.06, 0.33, −0.11): 9.33 mₑ at 4° from a, 29.1 at 8° from the normal to the ac plane and 54 at 18° from the normal to the ab plane, with a harmonic mean of 18.7. Their density-of-states mass, with all bands and valleys, is 11.5 mₑ. At the edge's own wavevector, the next band lies 0.30 eV higher. Among the states within 0.1 eV of the edge, that vertical distance falls to about 0.01 eV.", "The valence band comes within 0.02 eV of its top at a point near k = (0.06, 0.33, −0.11) too.", "Holes, whose edge lies at the zone-boundary point k = (0, 0.5, −0.5): 6.68 mₑ at 4° from a, 30.7 at 6° from b and 520 at 2° from the normal to the ab plane, with a harmonic mean of 16.3. Their band comes within 0.02 eV of that edge at a point near k = (0.06, 0.33, −0.11), where the gap counts as direct. Their density-of-states mass, with all bands and valleys, is 10.1 mₑ. At the edge's own wavevector, the next band lies 0.18 eV lower. Among the states within 0.1 eV of the edge, that vertical distance falls to about 0.05 eV.", "The remaining notes are on the crystal's structure and ground state.", "Its volume ends 5% smaller than in the measured structure from which it began. The calculation leaves out thermal and zero-point expansion."], "on_the_method": {"known_error": "We have no test on crystals of molecules or on bands as narrow as its electrons' and holes', whose masses depend strongly on the functional, and whose real carriers often hop as small polarons."}}, "run_times": {"this_property": ["r²SCAN+rVV10 single point with band energies, 6 runs (70 atoms, 18 k-points): from 22 s (bands at 1 k-point) to 2.2 min (bands at 320 k-points) on 16 vCPUs (Intel Xeon), summing to 7.6 min.", "BoltzTraP2, band interpolation and Boltzmann transport (70 atoms, 7 bands, 320 irreducible k-points): 6 s on 4 vCPUs (AMD EPYC).", "Together these used 2.0 vCPU-hours."]}}